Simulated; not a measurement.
{"material": "amorphous SiO₂/largely crystalline HfO₂ with an oxide layer of 75% B and 25% Ti", "family": "dipole layers between amorphous silica and largely crystalline hafnia", "design": {"dopant": "B", "codopant": "Ti", "share": 25}, "added_cations_1e14_per_cm2": {"B": 5.44, "Ti": 1.81}, "method": "Learned potentials made this structure. NEP89 quenched the two films, and PET-MAD relaxed them, and then, with every mass set to 25 u, melted the middle of the stack at 5000 K, held it at 3200 K for 4.5 ps, cooled it to 1400 K in 9 ps and then to 100 K, and relaxed it. r²SCAN at 500 eV (PAW, Γ point, dipole correction) then relaxed it for up to 12 steps, towards 0.12 eV/Å. Atoms tagged 0 stayed where the potentials put them, and those tagged 2 moved as one body. The undoped stacks' and crystalline oxides' values were calculated beforehand in the DFT code, with the same PAW files. A threshold shift is the vacuum step of a blank, which is the same stack with a layer of HfO₂, less this stack's.", "check_against_measurements": "This method missed its check: for six elements, differences between mean shifts were 0.32 V off, where 0.25 was allowed and predicting no change gives 0.44. That supports a large change's direction, and not its size. The other quantities are unchecked. No measured shift was compared for B. Measured with Ti alone, in other stacks: about +0.25 V for 1 nm of its oxide (Maeng et al., Applied Physics Letters 96, 082905, 2010).", "limits": "There is no silicon channel, gate metal or fixed charge, and the layer was put at the interface by hand. The potentials have no explicit long-range electrostatics. PET-MAD's energies favour large dipoles more than r²SCAN's do, so it probably exaggerates differences between layers. The slab's free faces can set its gap. The melt's height is fixed by an assumed volume for each oxide, which the added thickness mostly repeats.", "note": "This is one small glass. Its step scatters from glass to glass by 0.6 to 1.2 V, depending on the layer, so only the mean of many is a prediction. A state's shares are as the DFT code divides it among the atoms, and another division would give other shares.", "zero_of_the_shifts": "The blank only adds HfO₂ to HfO₂, which should shift nothing, yet its vacuum step lies 0.26 ± 0.05 V from that of the stack with no layer, for an unknown cause. So the zero of these shifts is unsure by about that much, and those from the blank were mostly more negative than the measured ones. This layer's mean shift is negative from the blank and positive from the stack with no layer, so the calculation doesn't show which way it moves a threshold.", "threshold_shift_of_all_cells_V": {"mean": -0.088, "standard_error": 0.072, "cells": 128, "mean_from_the_stack_with_no_layer": 0.177}, "r2SCAN": {"vacuum_step_hafnia_less_silica_eV": -1.383, "slab_gap_eV": 2.621, "highest_filled_state_shares": {"Si": 0.0, "O": 0.95, "Hf": 0.05, "B": 0.0, "Ti": 0.0}, "lowest_empty_state_shares": {"Si": 0.01, "O": 0.18, "Hf": 0.03, "B": 0.01, "Ti": 0.77}, "threshold_shift_V": -0.922, "largest_force_left_eV_per_angstrom": 0.089, "dopants": {"B": {"effective_coordination_number": 3.1, "oxygen_bond_angstrom": 1.385, "share_of_its_oxygens_on_Si": 0.42, "share_of_its_oxygens_on_Hf": 0.68}, "Ti": {"effective_coordination_number": 3.96, "oxygen_bond_angstrom": 1.849, "share_of_its_oxygens_on_Si": 0.38, "share_of_its_oxygens_on_Hf": 0.75}}, "Si_O_Si_bridges": 39, "oxygens_on_one_Si": 18, "O_O_bonds": 0}, "structure_from_the_learned_potentials": {"cell_angstrom": [10.5, 10.5, 29.0], "elements": "Si O Si Si Si O O Si O O Si O O O O O Si O Si O O O O Si O Si Si O O O O Si O O O Si Si Si O O O Si Si Si Si O Si O O O O O O Si O O Si O O O O O O O O O Si O O Si O O Hf Hf O O O O Hf O Hf O O O O O O O Hf O O O O Hf Hf O O O Hf Hf O O Hf Hf O O O Hf O O O O O O O Hf Hf O Hf O O O O O O O O Hf O Hf O Hf Hf O O Hf O Hf O Hf O Hf Hf O O O B Ti O B B O O B O Ti O O O O B O O B O", "tags": "000101000001100001110101011000110100001110110110101011000011010011101011212221211122111211212222122122212211221122212211112211121211211221221111111111111111111111111", "positions_angstrom": [[4.517, 4.554, 6.33], [3.075, 4.313, 7.023], [4.161, 9.939, 6.347], [5.729, 4.656, 13.8], [8.043, 7.101, 6.413], [4.226, 0.705, 10.387], [4.951, 3.144, 5.674], [3.866, 0.668, 8.828], [1.1, 3.578, 8.69], [8.564, 9.489, 8.779], [5.426, 1.963, 6.691], [10.437, 9.475, 10.636], [9.634, 2.172, 12.811], [9.339, 2.092, 8.418], [1.422, 2.11, 6.583], [8.844, 5.83, 5.816], [1.598, 0.598, 7.164], [4.81, 4.014, 14.961], [4.643, 0.965, 11.928], [7.938, 8.679, 11.17], [9.036, 8.365, 6.475], [2.254, 3.707, 14.414], [6.899, 2.22, 7.256], [9.538, 5.185, 16.716], [2.257, 0.732, 8.642], [8.324, 7.464, 12.152], [8.847, 9.736, 10.334], [7.51, 6.721, 7.91], [4.508, 1.939, 8.044], [8.569, 0.456, 6.522], [7.317, 6.298, 11.663], [0.457, 8.825, 12.05], [5.689, 4.797, 7.437], [2.337, 1.223, 14.376], [2.621, 10.382, 6.128], [6.006, 6.187, 8.209], [9.541, 4.578, 6.532], [8.461, 1.982, 7.037], [4.681, 7.396, 11.748], [5.633, 5.971, 9.758], [2.051, 8.471, 12.117], [9.264, 9.726, 7.311], [2.561, 2.553, 13.348], [5.704, 6.167, 11.348], [1.624, 3.633, 7.137], [4.164, 10.218, 12.816], [9.556, 0.751, 13.562], [5.227, 0.574, 5.876], [5.256, 4.882, 12.267], [0.638, 4.596, 6.273], [1.515, 2.662, 12.108], [5.017, 7.252, 7.488], [0.07, 10.03, 13.116], [3.33, 7.534, 12.684], [9.304, 4.631, 8.165], [4.519, 5.859, 5.339], [5.155, 7.275, 5.862], [0.322, 10.137, 7.356], [0.624, 5.376, 16.267], [6.235, 1.199, 11.979], [6.736, 7.377, 5.478], [8.948, 6.576, 17.383], [4.384, 8.617, 5.441], [4.37, 9.854, 7.987], [9.917, 8.757, 15.724], [9.89, 3.569, 10.641], [0.019, 3.33, 12.118], [8.979, 3.137, 6.015], [9.963, 7.5, 12.224], [10.008, 3.449, 9.05], [3.982, 2.298, 12.617], [0.046, 4.689, 12.972], [3.686, 2.892, 22.141], [4.5, 9.344, 18.531], [8.929, 1.482, 21.655], [3.688, 1.52, 23.615], [1.939, 4.01, 21.838], [7.191, 3.991, 13.815], [0.187, 2.896, 22.136], [7.114, 2.736, 19.927], [5.223, 1.901, 19.513], [3.885, 8.956, 16.634], [5.435, 1.482, 21.655], [3.684, 6.78, 23.586], [10.327, 5.372, 19.722], [2.961, 5.92, 15.93], [5.928, 0.343, 18.385], [1.941, 9.267, 21.827], [5.602, 6.419, 19.523], [5.01, 2.713, 17.576], [7.187, 4.341, 23.659], [0.203, 8.053, 19.995], [3.683, 4.338, 23.661], [0.19, 8.15, 22.107], [5.435, 5.488, 23.225], [8.935, 4.007, 21.844], [1.061, 7.523, 14.576], [3.692, 9.576, 23.645], [8.939, 0.226, 23.233], [1.372, 5.529, 14.192], [5.434, 4.008, 21.849], [0.189, 4.34, 23.654], [7.189, 8.147, 22.111], [1.992, 5.763, 19.66], [0.186, 6.78, 23.579], [5.432, 6.735, 21.633], [3.895, 5.423, 19.83], [8.902, 6.927, 19.51], [5.444, 9.265, 21.83], [1.939, 6.74, 21.629], [5.144, 5.466, 17.323], [6.659, 7.952, 15.652], [7.184, 1.522, 23.616], [0.191, 9.578, 23.645], [0.188, 1.521, 23.606], [1.764, 1.457, 19.459], [3.691, 8.148, 22.108], [7.184, 6.78, 23.587], [6.386, 1.347, 16.521], [3.998, 8.056, 19.938], [1.582, 9.646, 15.58], [8.714, 4.869, 15.347], [8.931, 6.737, 21.63], [7.193, 9.577, 23.65], [7.523, 5.362, 19.498], [9.197, 8.959, 18.564], [5.027, 0.642, 15.361], [1.938, 5.488, 23.218], [0.584, 10.333, 19.299], [7.184, 2.894, 22.142], [0.196, 2.726, 19.999], [8.327, 8.69, 16.754], [8.936, 5.488, 23.22], [2.442, 4.459, 17.708], [7.154, 7.844, 20.048], [5.442, 0.226, 23.234], [1.942, 1.484, 21.653], [8.939, 3.763, 19.534], [8.939, 9.265, 21.828], [1.942, 0.226, 23.231], [9.958, 1.123, 15.104], [3.604, 10.009, 14.708], [4.696, 7.153, 16.149], [2.721, 6.067, 12.876], [8.267, 0.644, 10.901], [8.01, 0.329, 13.276], [6.874, 7.26, 14.503], [1.093, 0.954, 15.813], [7.499, 2.83, 15.845], [0.683, 8.573, 15.281], [7.832, 3.845, 15.036], [7.763, 10.482, 16.468], [9.338, 3.89, 17.644], [10.381, 9.207, 19.273], [1.537, 1.593, 17.378], [4.103, 4.151, 16.73], [7.868, 7.651, 13.705], [5.923, 6.242, 14.4], [1.833, 6.727, 17.966], [3.868, 8.034, 14.192], [1.963, 5.67, 17.017], [3.522, 0.397, 19.295], [3.486, 2.745, 20.032], [7.487, 0.722, 12.047], [5.683, 7.737, 17.931]]}, "structure_after_r2SCAN": {"cell_angstrom": [10.5, 10.5, 29.0], "elements": "Si O Si Si Si O O Si O O Si O O O O O Si O Si O O O O Si O Si Si O O O O Si O O O Si Si Si O O O Si Si Si Si O Si O O O O O O Si O O Si O O O O O O O O O Si O O Si O O Hf Hf O O O O Hf O Hf O O O O O O O Hf O O O O Hf Hf O O O Hf Hf O O Hf Hf O O O Hf O O O O O O O Hf Hf O Hf O O O O O O O O Hf O Hf O Hf Hf O O Hf O Hf O Hf O Hf Hf O O O B Ti O B B O O B O Ti O O O O B O O B O", "tags": "000101000001100001110101011000110100001110110110101011000011010011101011212221211122111211212222122122212211221122212211112211121211211221221111111111111111111111111", "positions_angstrom": [[4.517, 4.554, 6.33], [3.075, 4.313, 7.023], [4.161, 9.939, 6.347], [5.728, 4.56, 13.743], [8.043, 7.101, 6.413], [4.222, 0.691, 10.382], [4.951, 3.144, 5.674], [3.866, 0.668, 8.828], [1.1, 3.578, 8.69], [8.564, 9.489, 8.779], [5.426, 1.963, 6.691], [10.454, 9.406, 10.607], [9.689, 2.067, 12.778], [9.339, 2.092, 8.418], [1.422, 2.11, 6.583], [8.844, 5.83, 5.816], [1.598, 0.598, 7.164], [4.805, 3.961, 14.919], [4.663, 0.913, 11.919], [7.963, 8.634, 11.179], [9.036, 8.365, 6.475], [2.258, 3.606, 14.416], [6.899, 2.22, 7.256], [9.479, 5.082, 16.664], [2.257, 0.732, 8.642], [8.346, 7.383, 12.118], [8.865, 9.692, 10.332], [7.51, 6.721, 7.91], [4.508, 1.939, 8.044], [8.569, 0.456, 6.522], [7.323, 6.236, 11.617], [0.464, 8.732, 12.012], [5.689, 4.797, 7.437], [2.307, 1.11, 14.299], [2.621, 10.382, 6.128], [6.006, 6.187, 8.209], [9.541, 4.578, 6.532], [8.461, 1.982, 7.037], [4.683, 7.313, 11.726], [5.628, 5.933, 9.738], [2.064, 8.398, 12.083], [9.264, 9.726, 7.311], [2.561, 2.471, 13.327], [5.708, 6.095, 11.324], [1.624, 3.633, 7.137], [4.205, 10.144, 12.786], [9.559, 0.657, 13.535], [5.227, 0.574, 5.876], [5.264, 4.793, 12.209], [0.638, 4.596, 6.273], [1.543, 2.618, 12.068], [5.017, 7.252, 7.488], [0.049, 9.915, 13.094], [3.325, 7.439, 12.647], [9.304, 4.631, 8.165], [4.519, 5.859, 5.339], [5.155, 7.275, 5.862], [0.322, 10.137, 7.356], [0.569, 5.268, 16.231], [6.249, 1.16, 11.946], [6.736, 7.377, 5.478], [8.88, 6.471, 17.315], [4.384, 8.617, 5.441], [4.37, 9.854, 7.987], [9.906, 8.692, 15.704], [9.892, 3.543, 10.642], [0.037, 3.262, 12.104], [8.979, 3.137, 6.015], [9.984, 7.394, 12.154], [10.008, 3.449, 9.05], [4.0, 2.232, 12.63], [0.046, 4.598, 12.992], [3.597, 2.768, 22.074], [4.477, 9.242, 18.462], [8.84, 1.357, 21.589], [3.599, 1.395, 23.548], [1.85, 3.886, 21.772], [7.177, 3.871, 13.738], [0.098, 2.771, 22.069], [7.028, 2.627, 19.865], [5.142, 1.787, 19.456], [3.861, 8.84, 16.567], [5.345, 1.357, 21.588], [3.595, 6.655, 23.519], [10.223, 5.258, 19.69], [2.899, 5.838, 15.901], [5.89, 0.255, 18.336], [1.852, 9.142, 21.76], [5.521, 6.307, 19.454], [4.97, 2.626, 17.527], [7.097, 4.216, 23.593], [0.111, 7.959, 19.939], [3.594, 4.213, 23.594], [0.1, 8.025, 22.04], [5.345, 5.364, 23.158], [8.846, 3.882, 21.777], [1.016, 7.44, 14.523], [3.603, 9.451, 23.578], [8.85, 0.101, 23.166], [1.382, 5.448, 14.189], [5.345, 3.883, 21.782], [0.099, 4.216, 23.587], [7.1, 8.022, 22.044], [1.904, 5.56, 19.639], [0.096, 6.655, 23.512], [5.343, 6.61, 21.566], [3.816, 5.312, 19.803], [8.816, 6.821, 19.446], [5.354, 9.14, 21.763], [1.85, 6.615, 21.562], [5.055, 5.363, 17.306], [6.623, 7.874, 15.572], [7.094, 1.397, 23.55], [0.102, 9.453, 23.578], [0.099, 1.396, 23.539], [1.7, 1.34, 19.402], [3.601, 8.023, 22.042], [7.094, 6.656, 23.521], [6.354, 1.262, 16.485], [3.969, 7.959, 19.857], [1.577, 9.551, 15.539], [8.67, 4.776, 15.284], [8.841, 6.612, 21.563], [7.104, 9.452, 23.584], [7.439, 5.259, 19.423], [9.118, 8.869, 18.501], [4.974, 0.57, 15.35], [1.849, 5.364, 23.151], [0.511, 10.23, 19.227], [7.095, 2.769, 22.075], [0.133, 2.617, 19.925], [8.291, 8.597, 16.686], [8.847, 5.363, 23.153], [2.392, 4.314, 17.636], [7.072, 7.738, 19.978], [5.352, 0.101, 23.167], [1.853, 1.359, 21.587], [8.851, 3.646, 19.479], [8.85, 9.14, 21.761], [1.853, 0.101, 23.164], [9.932, 1.024, 15.084], [3.594, 9.913, 14.658], [4.679, 7.044, 16.097], [2.702, 5.979, 12.838], [8.29, 0.597, 10.896], [8.005, 0.269, 13.257], [6.88, 7.158, 14.447], [1.078, 0.856, 15.762], [7.466, 2.732, 15.782], [0.664, 8.493, 15.243], [7.806, 3.743, 14.97], [7.702, 10.375, 16.394], [9.265, 3.791, 17.593], [10.3, 9.106, 19.211], [1.536, 1.503, 17.313], [4.047, 4.032, 16.675], [7.911, 7.534, 13.681], [5.94, 6.14, 14.33], [1.756, 6.561, 17.97], [3.864, 7.939, 14.145], [1.905, 5.545, 16.989], [3.467, 0.282, 19.218], [3.392, 2.635, 19.962], [7.497, 0.673, 12.03], [5.664, 7.633, 17.85]]}, "run_times": ["melt and quench of 2 cells with the learned potential PET-MAD, 64 runs (165 atoms): 2,406 to 5,073 s each on 4 vCPUs (AMD EPYC, Intel Xeon).", "r²SCAN relaxation, 128 runs (165 atoms): 118 to 1,093 s each on 16 vCPUs (AMD EPYC, Intel Xeon).", "HSE06 single point, 4 runs (165 atoms): 463 to 652 s each on 16 vCPUs (AMD EPYC, Intel Xeon)."]}